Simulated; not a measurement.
{"formula": "Fe2Pt4Cu3", "space_group": "C2/m", "property": "magnetocrystalline anisotropy and orbital moments", "method": {"name": "r²SCAN with spin–orbit coupling, in the projected form, by second variation, summed by tetrahedra", "program": "dft", "known_error": "On 20 ferromagnetic metals in our tests, given their measured structures and orders, it had the measured easy direction for 16 and the anisotropy constant within a factor of two for 10, but another order can reverse its sign. r²SCAN has no unique form for spins that can tilt. On 60 random magnets with small cells, in the DFT code but with smearing, older PAW data and coarser k-meshes, the spin–orbit part in its multicollinear form, which we trust less, differed from the projected form's by a median of 21%, and had the other sign for 6. In the projected form, second variation came within 10% of self-consistent runs for 56 of the 58 of those that had both."}, "notes": ["The anisotropy field is 2K/M, the magnetic hardness is √(K/μ₀M²), and the bound on the energy product is for a coercivity as large as that field.", "With so heavy an element, second variation can be a third off a self-consistent result.", "The anisotropy is for 0 K, and includes the dipolar energy. We haven't tested the orbital moments against measurements.", "An element's sites are numbered as they come in the structure.", "The remaining notes are on the crystal's structure and ground state.", "r²SCAN puts the magnetic metals Cr, Fe and Co too low in energy beside many of their compounds, so one that has been made can seem unstable, most of all where that element is among its competing phases.", "r²SCAN can give a metal moments that are too large, or that the real one lacks, and can choose the wrong order."], "values": {"anisotropy_constant_MJ_per_m3": 0.89, "anisotropy_energy_meV_per_magnetic_atom": 0.34, "easy_axis": "b", "hard_axis": "[4 0 −1]", "direction_is_clear_of_the_k_point_error": true, "anisotropy_field_T": 3.0, "magnetic_hardness_parameter": 1.43, "bound_on_the_energy_product_kJ_per_m3": 109, "spin_magnetisation_T": 0.74, "orbital_moments_μB": {"spins along b": {"Fe": 0.058, "Pt1": 0.066, "Pt2": 0.068, "Cu1": -0.003, "Cu2": -0.001}, "spins along [0.45 0 1]": {"Fe": 0.054, "Pt1": 0.066, "Pt2": 0.066, "Cu1": -0.002, "Cu2": -0.004}}}, "structure": {"cell": {"a": 8.174, "b": 3.862, "c": 7.95, "beta": 104.66}, "sites": [["Fe", "4i", 0.3298, 0, 0.7758], ["Pt", "4i", 0.0091, 0, 0.3328], ["Pt", "4i", 0.3344, 0, 0.1127], ["Cu", "2a", 0, 0, 0], ["Cu", "4i", 0.3368, 0, 0.4513]], "relaxed_in": "r²SCAN", "starting_structure": "a calculated one from the Alexandria database"}, "ground_state": {"method": "r²SCAN", "program": "dft", "energy_above_hull_meV_per_atom": 43, "magnetic_order": "ferromagnetic"}, "notes_on_the_results": {"notes": ["Spin–orbit coupling is added to the collinear state by second variation. In r²SCAN the spin moments within atomic spheres are Fe 3.38, Pt1 0.27, Pt2 0.31, Cu1 0.04 μB. The magnetic atoms are taken to be those of Fe.", "The easiest direction is b. Spins along [0.45 0 1] cost 0.338 meV per magnetic atom more, and along [4 0 −1], the hardest, 1.163. The barrier between the first two is K = 0.89 MJ/m³, to within about 0.13 from the k-points and how they are summed.", "In meV per magnetic atom, the energy along [0.45 0 1] less that along b is made of +0.40 from spin–orbit coupling in second variation with smearing, −0.08 from removing the smearing and +0.01 from the dipolar fields between the atoms (without a sample's shape). Half the change in each element's spin–orbit energy is Fe −0.25, Pt +0.77, Cu +0.07. That splits what two elements cause together equally between them, and would add up to the first part if second order were exact. Here the shares add up to +0.58, which is far from it, so they are at best a rough guide to which element causes the anisotropy.", "Orbital moments are means over a site's atoms, projected on orthogonalised (Löwdin) atomic orbitals, in second variation, and positive where parallel to the atom's spin.", "The dipolar part is summed over the spin density of the run without spin–orbit coupling. It leaves out each atom's field on itself, taking an atom to be all the points that lie nearest to it. With touching spheres as the atoms, it would be +0.010 meV per magnetic atom, in place of +0.011.", "In its projected form, r²SCAN sees the spin density only along the direction that is being tested, so a tilt of the spins away from that direction has no exchange field.", "The finest k-mesh has 8,100 points. The directions' energies are summed on it by tetrahedra, which have no smearing but converge more slowly with the k-mesh. The density, the spin and orbital moments and the elements' shares have a Gaussian smearing of 0.1 eV. The PAW data and the cutoff, of 627 eV, are the defaults of the DFT code."]}, "run_times": {"this_property": ["r²SCAN single point (9 atoms, 300 k-points, spin-polarised): 24 s on 8 vCPUs (Intel Xeon).", "NumPy and SciPy, dipolar sum over the spin density: 4 s on 8 vCPUs (Intel Xeon).", "r²SCAN single point with force-theorem magnetic anisotropy, continued from the converged state, 3 runs (9 atoms, 300 k-points, spin-polarised): from 70 s to 11 min (8,100-point k-mesh for the non-self-consistent bands) on 8 vCPUs (Intel Xeon), summing to 17 min.", "Together these used 2.4 vCPU-hours."]}}